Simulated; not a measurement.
{"formula": "NaLiSi2O5·2H2O", "space_group": "C2/c", "property": "band gap under pressure", "method": {"name": "r²SCAN, from cells of slightly less and more volume with the shape and atoms relaxed, at 0 K", "program": "dft", "known_error": "In our tests of r²SCAN on nine mostly stiff crystals without moments, the gap's dE/d ln V was on average 1.0 eV from the measured one and its dE/dP 7 meV per GPa, though a soft crystal's error per GPa can be many times that."}, "notes": ["The remaining notes are on the crystal's structure and ground state.", "The gap in r²SCAN is typically 20 to 30% too narrow, by our tests."], "values": {"gap_slope_with_pressure_meV_per_GPa": 102, "gap_slope_with_log_volume_eV": -5.28, "least_direct_gap_slope_with_log_volume_eV": -5.28, "hydrostatic_bulk_modulus_GPa": 52.0}, "structure": {"cell": {"a": 14.35, "b": 8.283, "c": 5.031, "beta": 97.24}, "sites": [["Na", "4e", 0, 0.6416, 0.25], ["Li", "4e", 0, 0.0079, 0.25], ["H", "8f", 0.0847, 0.3051, 0.2692], ["H", "8f", 0.1566, 0.3967, 0.4733], ["Si", "8f", 0.1862, 0.0977, 0.0606], ["O", "4c", 0.25, 0.25, 0], ["O", "8f", 0.0761, 0.1299, 0.0131], ["O", "8f", 0.0905, 0.3916, 0.4021], ["O", "8f", 0.2199, 0.0498, 0.3754]], "relaxed_in": "r²SCAN", "starting_structure": "a measured one from the Crystallography Open Database"}, "ground_state": {"method": "r²SCAN", "program": "dft", "energy_above_hull_meV_per_atom": 0, "band_gap_eV": 5.73, "magnetic_order": "none"}, "notes_on_the_results": {"notes": ["With 2% less and more volume (steps of 0.02 in ln V), and the shape and atoms relaxed, the pressure changes by +1.08 and −1.00 GPa, which is a bulk modulus of 52.0 GPa. Each 1% of volume changes a by 0.20%, b by 0.43% and c by 0.35%, and the angles too.", "The r²SCAN gap changes by +106 meV when squeezed and by −105 meV when stretched, so dE/d ln V is −5.28 eV and dE/dP is 101.5 meV per GPa.", "The gap stays direct, so the least direct gap has nearly the same slope."]}, "run_times": {"this_property": ["r²SCAN relaxation in a fixed cell, 7 runs (30 atoms, 144 k-points): from 19 s (2 steps) to 32 s (6 steps) on 16 vCPUs (AMD EPYC), summing to 2.9 min.", "r²SCAN single point with band energies, 3 runs (30 atoms): from 7 s to 10 s (both of those: 36 k-points, bands at 51 k-points) on 16 vCPUs (AMD EPYC), summing to 24 s.", "Together these used 53 vCPU-minutes."]}}